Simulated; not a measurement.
{"title": "H• breaking the Si–Si chain bond of (*Si)(*SiF)SiF₂, on Si(110), with one F on each top Si atom (after 1 F₂)", "sort": "a radical's attack on a chain bond", "process": "chemical etching, by neutral molecules or atoms in a vacuum, with no ions, light or solvent", "equation": "(*Si)(*SiF)SiF₂ + H(g) → (*Si)SiHF₂ + *SiF•", "notation": "A star marks an atom that is bound to the rest of the solid, a dot a dangling bond, and (g) one molecule or atom in the gas.", "surface": "Si(110), with one F on each top Si atom. It was made from the H-ended face, with F in place of each H. The surface had already been through (*Si)(*SiF)₂SiF + F₂(g) → (*Si)(*SiF)SiF₂ + *SiF₂. Each earlier step gave the lowest such product that a search found, whatever its barrier.", "molecules": ["H, hydrogen atom"], "series": [{"series": "A radical breaks one of a surface atom's bonds (the surface: Si(110), with one F on each top Si atom; the site: 1; the bond: to *SiF (a chain bond); the atom's end groups: F₂; the atom's bonds to the solid: 2; the atom that the radical attacks: the reacting one; the earlier steps: 1 × F₂)", "what_changes": "the etchant", "here": "H"}, {"series": "A radical breaks one of a surface atom's bonds (the etchant: H; the surface: Si(110), with one F on each top Si atom; the site: 1; the atom's end groups: F₂; the atom's bonds to the solid: 2; the atom that the radical attacks: the reacting one; the earlier steps: 1 × F₂; the kind of bond: one to the solid)", "what_changes": "the bond", "here": "to *SiF (a chain bond)"}, {"series": "A radical breaks one of a surface atom's bonds (the etchant: H; the atom's end groups: F₂; the atom's bonds to the solid: 2; the atom that the radical attacks: the reacting one; the earlier steps: 1 × F₂; the kind of bond: one to the solid)", "what_changes": "the surface and its site, and where an atom has unlike bonds the one that breaks", "here": "Si(110), with one F on each top Si atom; site 1; (*Si)(*SiF)SiF₂; bond to *SiF (a chain bond)"}, {"series": "A radical breaks one of a surface atom's bonds (the etchant: H; the surface: Si(110), with one F on each top Si atom; the site: 1; the atom's end groups at first: F; the atom that the radical attacks: the reacting one; the kind of bond: one to the solid; the earlier steps' gas: F₂)", "what_changes": "the number of earlier steps on that atom, and where an atom has unlike bonds the one that breaks", "here": "1, (*Si)(*SiF)SiF₂, bond to *SiF (a chain bond)"}], "method": {"slab": "The slab was cut from the bulk crystal, with 5 atomic layers and an H-capped back. The lowest layer and its H are held. For this record DFT relaxed all but the 24 held atoms of the slab's 86 (Si₆₀H₁₂F₁₄), in a periodic cell of 11.53 by 10.87 Å at 90° (1.25 nm²) that is 25 Å high. The cell's sides and the held atoms' places were set beforehand, with our DFT code, another plane-wave PAW code.", "dft": "Plane-wave PAW DFT in VASP 6.6.1, with a cutoff of 500 eV, a 2×2 mesh of k-points shifted from Γ by 0.5 and 0.5 of a step, Gaussian smearing of 0.01 eV and a dipole correction. Each gas is one molecule in a box, at the same cutoff. The PAW datasets are VASP's F_GW_new, H_GW and Si, whose projectors are applied in real space on slabs. Structures were converged on r²SCAN+rVV10's own forces, to 0.03 eV/Å unless a doubt says otherwise, by our optimiser, in which a learned potential only chooses the next point. Each energy is then a single point from a fresh start, with its total moment held at a whole number. Where a closed shell on a slab had orbitals that polarise easily, or a narrow gap, a start with opposed moments was tried too, and a triplet if that won, if the gap was narrow or, in r²SCAN+rVV10, if one atom had filled and empty levels close together. A molecule with a small gap was tried at other total moments. Other methods began from r²SCAN+rVV10's moments, and on a slab kept an open shell's total. The lowest state is given, and that search can miss a lower one. The values in HSE06-D3(BJ), rev-vdW-DF2 and RPBE are such single points on r²SCAN+rVV10's structures, and not those methods' own minima or saddles. RPBE has no dispersion term, so can put a state that dispersion binds, as it does a large adsorbed molecule, far too high. Short launches in RPBE start each run, seed its spins, and print the charges of r²SCAN+rVV10's orbitals, which they then hold still. Their energies and forces, of which VASP can warn, aren't used. HSE06's exact exchange is on VASP's coarser grid (PRECFOCK = Fast), which by an estimate puts about 1% of such cases off by 0.02 to 0.05 eV, or over 10% of a small value.", "search": "Paths were searched with the potential PET-MAD (PET-MAD-S 1.6, learned from r²SCAN without spin), with D3(BJ) added. From 1 choice of reacting atoms it relaxed 80 poses with the bonds half made, tried to climb from 4 of them to saddles, and drove the bonds from 10 other starts, and found 7 paths, repeats included. One of the lowest paths was then tried in DFT. A lower path, or another reaction altogether, may exist. Any barrier between the gas and the path's start wasn't searched for in DFT. Beside those counts, a second search from 24 new starts, with another learned potential, offered DFT one further path. Paths that begin after some other reaction were refused. That was so for 3 of the first search's tries, so another reaction may come first. The lowest product was also sought by a second search, from new starts.", "clusters": "A value “on a cluster” is the slab's in HSE06-D3(BJ), plus the named method's less HSE06-D3(BJ)'s on H10F3Si5, which is cut from each structure around the reacting atoms, with H on its 9 cut bonds. A gas is its own cluster. Those runs are PySCF's, all-electron and scalar-relativistic (X2C), with density fitting and no counterpoise correction. The functionals are in x2c-TZVPPall with added diffuse functions, and the VV10 and rVV10 terms are evaluated on densities that were converged without them. CCSD(T) is on restricted Hartree–Fock orbitals in x2c-TZVPPall, with a frozen core, and without the empty natural orbitals that MP2 and HSE06 hardly fill. MP2 adds those orbitals and the step to x2c-QZVPPall with diffuse functions, without extrapolating. Whatever the cluster leaves out, such as most of a molecule's binding by dispersion, stays the hybrid's. As a test of the cut, the change from r²SCAN+rVV10 to HSE06-D3(BJ) in the reaction energy differs by 0.04 eV between cluster and slab, or 3% of that value. In six steps of deposition, ωB97M-V's values on a cluster lay a mean 0.07 eV (6%) from its values on the whole slab in our DFT code, mostly binding more, and 0.19 eV (25%) for one adsorption.", "zero_point_terms": "They are harmonic, from the vibrations of 9 atoms at and around the reacting bonds, with all the others held. DFT's are from central differences of 0.03 Å, which soften the turning of an X–H, so that a free H₂'s or HF's reads up to about 200i cm⁻¹. "}, "known_errors": ["For five abstractions of H from silanes and germane by H or Br atoms in the gas, whose measured activation energies are 0.03 to 0.22 eV, r²SCAN+rVV10 and HSE06-D3(BJ) gave no barrier, and CCSD(T) on r²SCAN+rVV10's paths was 67% too low, so all missed our mark. The highest step of one atom's removal didn't predict the measured activation energies of eight whole etches of Si and SiO₂, and missed our mark. Three of those, all by halogens or their atoms, had a stage for which no path to a stable product was found, and the other five were off by 0.8 eV on average (about 80%). These checks, and any counts of repeated searches, are from calculations in our DFT code, another code. The quickest 26 of 28 steps that were searched afresh in both codes had the same sort of outcome, though in one a search found only a part of the path. Their r²SCAN+rVV10 barriers and other energies differed by a mean 0.018 eV (under 2%), and by at most 0.05 eV but for two reaction energies (0.13 and 0.28 eV), whose searches probably found different products. The other 2 weren't compared.", "In a random 44 steps with a whole barrier, a harder search from another seed moved that by a mean 0.04 eV (3%), and lowered no highest saddle by over 0.05 eV, but in two it found only a barrier 0.3 or 0.5 eV (5 or 48%) higher. Of eight with a partial or stray path, it lowered one by 1.05 eV (75% of those barriers' mean). Of 11 with no barrier, it gave a saddle in one. ", "Energies are electronic ones, extrapolated to no smearing, with no zero-point, thermal or entropy terms and no spin–orbit coupling. They hold for this slab and coverage, and the slab's size wasn't varied for this case.", "A surface that earlier steps prepared may not be in its lowest form. ", "An earlier step can leave the site far uphill, by up to 4 eV on diamond and SiC and about 1 eV on H-ended (110) faces of Si and Ge. The next step can relieve that strain, which may then be half or more of its reaction energy."], "doubts": ["Semilocal DFT spreads an unpaired electron too widely, which usually lowers a radical's barriers, and can remove them."], "reacting_bonds": {"mechanism_searched": "The radical binds to the reacting Si atom, and the bond parts. An attack on the bond's other atom is another step.", "site_and_mechanism": "directly", "bonds_to_form": ["Si49–H87"], "bonds_to_break": ["Si49–Si56"]}, "outcome": "No barrier was found along this path. DFT followed it downhill to the reacted state. It starts 0.08 eV below the reactants apart, with the gas's nearest atom 2.9 Å from one of the surface's.", "values": [{"quantity": "barrier from the path's start to its end", "definition": "No saddle was found, in r²SCAN+rVV10. The other methods didn't test that.", "eV": {"r²SCAN+rVV10": 0.0}}, {"quantity": "reaction energy", "definition": "The energy of the path's end less that of the reactants apart. It's negative where the step releases energy. The product is the minimum in which this path ends, and may not be the lowest.", "eV": {"r²SCAN+rVV10": -1.31, "CCSD(T) on a cluster": -1.26, "HSE06-D3(BJ)": -1.26, "rev-vdW-DF2": -1.35, "RPBE": -1.0, "ωB97M-V on a cluster": -1.28}, "agreement": "The slab's 3 methods with dispersion agree on the sign, and span 0.09 eV, or 7% of r²SCAN+rVV10's value. RPBE, without dispersion, has the same sign as r²SCAN+rVV10.", "zero_point_term_to_add_eV": {"r²SCAN+rVV10": 0.22}}], "notes": ["A separate search over sites and conformers found no product of this equation alone that lies more than 0.05 eV below this path's."], "states": {"about": "All of these are r²SCAN+rVV10's, unless a key names another method. An atom's number is its place in the cell, and a bonded neighbour is any atom within about 1.3 times the sum of the covalent radii, which at a saddle can be a mere contact. Energies count from the surface before the step, with any arriving gas far away. Stiff vibrations are the harmonic ones above 1300 cm⁻¹, of the atoms around the reacting bonds alone. An atom's moment is that within its Voronoi cell. A slab's gap and edges are those of the whole thin slab at its k-points, surface states and underside included, so they aren't the material's own. Those points omit Γ, so they can overstate even the slab's gap, and serve only to compare states. The dipole is the whole cell's, and is positive where its positive end is on top. Bader's charges are left out where their basins were doubtful, and on a slab with covalent bonds between like atoms, where their signs can mislead. Hirshfeld's are on another scale, and are usually several times smaller. ", "in_order": [{"state": "the surface before the step", "is": "a minimum", "lengths_Å": {"Si49–Si56": 2.36}, "bonded_neighbours_Å": {"Si49": "F73 1.59, F85 1.60, Si46 2.34, Si56 2.36", "Si56": "F80 1.60, Si53 2.36, Si49 2.36, Si38 2.36"}, "hirshfeld_charges_e": {"Si49": 0.32, "Si56": 0.19}, "gap_eV": {"r²SCAN+rVV10": 2.02, "HSE06-D3(BJ)": 2.45}, "band_edges_from_the_vacuum_eV": {"r²SCAN+rVV10": {"highest_filled": -7.08, "lowest_empty": -5.07}, "HSE06-D3(BJ)": {"highest_filled": -7.45, "lowest_empty": -4.99}}, "dipole_e_Å": -1.25}, {"state": "the arriving gas", "is": "an atom of H", "bonded_neighbours_Å": {"H87": "none"}, "hirshfeld_charges_e": {"H87": 0.0}, "moments_muB": {"molecule": 1.0, "H87": 1.0}}, {"state": "the path's start", "is": "no minimum, but the point from which DFT's free relaxation began, as the potential's search placed it", "energy_eV": -0.08, "lengths_Å": {"Si49–H87": 3.11, "Si49–Si56": 2.36}}, {"state": "the path's end", "is": "a minimum", "energy_eV": -1.31, "lengths_Å": {"Si49–H87": 1.47, "Si49–Si56": 3.29}, "stiff_vibrations_per_cm": [2264], "bonded_neighbours_Å": {"Si49": "H87 1.47, F85 1.59, F73 1.60, Si46 2.39", "Si56": "F80 1.60, Si38 2.30, Si53 2.31", "H87": "Si49 1.47"}, "hirshfeld_charges_e": {"Si49": 0.38, "Si56": 0.2, "H87": -0.06}, "moments_muB": {"cell": 1.0, "Si56": 0.51}, "gap_eV": {"r²SCAN+rVV10": 1.03, "HSE06-D3(BJ)": 1.4}, "dipole_e_Å": -1.16}]}, "structures": {"about": "Positions in Å of the reacting groups and the atoms that hold them, with the vacuum along +z. The minima and saddles are r²SCAN+rVV10's. The slab is periodic in its plane, so two bonded atoms may be printed a cell apart.", "the path's start": "Si38 3.89 6.75 12.97; Si46 5.72 2.65 12.90; Si49 5.41 3.61 15.01; Si53 1.95 4.09 14.88; Si56 3.90 5.42 14.93; F73 4.58 2.53 15.83; F80 3.89 6.41 16.19; F85 6.82 3.53 15.76; H87 5.22 4.26 18.05", "the path's end": "Si38 3.85 6.85 12.89; Si46 5.75 2.67 13.13; Si49 5.77 3.03 15.50; Si53 1.85 4.07 14.82; Si56 3.69 5.46 14.71; F73 5.59 1.49 15.92; F80 3.91 6.23 16.09; F85 7.18 3.32 16.18; H87 4.72 3.74 16.24"}, "run_times": ["search for the lowest product with the learned potential PET-MAD and D3(BJ), 2 runs (86 to 87 atoms): 206 to 288 s each on 16 vCPUs (AMD EPYC).", "relaxations with the learned potential PET-MAD and D3(BJ) (86 atoms): 200 s on 8 vCPUs (AMD EPYC).", "search for the step's paths with the learned potential PET-MAD and D3(BJ) (87 atoms): 1,409 s on 16 vCPUs (AMD EPYC).", "starts for a second search with the learned potential PET-MAD and D3(BJ) (87 atoms): 294 s on 8 vCPUs (AMD EPYC).", "searches for saddles and their ends with a learned potential, and not DFT (87 atoms): 22 s on one shared H100.", "single points on a second search's paths with the learned potential PET-MAD and D3(BJ) (87 atoms): 44 s on 4 vCPUs (AMD EPYC).", "first guesses at the step's saddles with the learned potential PET-MAD and D3(BJ) (87 atoms): 244 s on 16 vCPUs (AMD EPYC).", "relaxations with a learned potential, and not DFT (87 atoms): 7 s on one shared H100.", "checks of the proposed structures with the learned potential PET-MAD and D3(BJ) (87 atoms): 32 s on 8 vCPUs (AMD EPYC).", "single points of a molecule or a capped cluster in HSE06-D3(BJ), ωB97M-V, r²SCAN+rVV10, in a triple-zeta basis, in PySCF, 3 runs (1 to 18 atoms): 7 to 614 s each on 8 vCPUs (AMD EPYC, Intel Xeon).", "CCSD(T) of a molecule or a capped cluster in a triple-zeta basis, with MP2 in a quadruple-zeta one, in PySCF, 2 runs (17 to 18 atoms): 418 to 3,057 s each on 16 vCPUs (Intel Xeon).", "CCSD(T) of a molecule or a capped cluster in a triple-zeta basis, with MP2 in a quadruple-zeta one, in PySCF (1 atoms): 4 s on 8 vCPUs (AMD EPYC)."]}